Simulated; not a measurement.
{"formula": "C10H14N2O2S", "space_group": "P-1", "property": "band gap", "method": {"name": "HSE06, without phonons or spin–orbit coupling, but for the values that name the coupling", "program": "dft", "known_error": "In our tests on crystals of molecules or rare-gas atoms, HSE06's gap was 2 to 4.6 eV narrower than our G₀W₀'s and 3.8 narrower than one measured band gap, though 0.3 above one edge of absorption."}, "notes": ["Coordinates of k are in the reciprocal axes of the conventional cell."], "values": {"band_gap_eV": 4.77, "gap_type": "indirect, but nearly direct", "valence_top_at": "Γ", "conduction_bottom_at": "zone-boundary point k = (0.5, 0, 0)", "least_direct_gap_eV": 4.78, "least_direct_gap_at": "zone-boundary point k = (0.5, 0, 0)", "band_gap_with_spin_orbit_eV": 4.77}, "structure": {"cell": {"a": 8.029, "b": 8.129, "c": 9.824, "alpha": 76.89, "beta": 76.97, "gamma": 62.7}, "sites": [["C", "2i", -0.0143, 0.2325, 0.4473], ["C", "2i", 0.0055, 0.328, 0.3124], ["C", "2i", 0.1129, 0.1948, 0.5379], ["C", "2i", 0.1507, 0.3847, 0.2669], ["C", "2i", 0.2347, 0.9234, 0.0694], ["C", "2i", 0.2601, 0.2502, 0.4946], ["C", "2i", 0.321, 0.9807, 0.9264], ["C", "2i", 0.2767, 0.3456, 0.3584], ["C", "2i", 0.3273, 0.7265, 0.1375], ["C", "2i", 0.3996, 0.2078, 0.5909], ["H", "2i", 0.08, 0.2722, 0.0029], ["H", "2i", 0.1267, 0.8128, 0.5201], ["H", "2i", 0.098, 0.1184, 0.6425], ["H", "2i", 0.1655, 0.4569, 0.1607], ["H", "2i", 0.2212, 0.0263, 0.8511], ["H", "2i", 0.2445, 0.7029, 0.2377], ["H", "2i", 0.3441, 0.6308, 0.0676], ["H", "2i", 0.3538, 0.0976, 0.9254], ["H", "2i", 0.3299, 0.2826, 0.6821], ["H", "2i", 0.4504, 0.8648, 0.8894], ["H", "2i", 0.3923, 0.3862, 0.3237], ["H", "2i", 0.4698, 0.693, 0.1549], ["H", "2i", 0.4876, 0.7518, 0.4639], ["H", "2i", 0.5363, 0.9413, 0.3683], ["O", "2i", 0.1883, 0.4551, 0.8935], ["O", "2i", 0.2874, 0.6928, 0.7393], ["N", "2i", -0.0034, 0.2173, 0.0734], ["N", "2i", 0.083, 0.0331, 0.1384], ["S", "2i", 0.1396, 0.6384, 0.8101]], "relaxed_in": "r²SCAN+rVV10", "starting_structure": "a measured one from the Crystallography Open Database"}, "ground_state": {"method": "r²SCAN+rVV10", "program": "dft", "energy_above_hull_meV_per_atom": 225, "band_gap_eV": 3.88, "magnetic_order": "none"}, "notes_on_the_results": {"notes": ["Spin–orbit coupling doesn't change the gap in r²SCAN on this structure, and so is taken not to change HSE06's."]}, "run_times": {"this_property": ["HSE06 single point with band energies (58 atoms, 12 k-points, bands at 7 k-points): 24 s on 16 vCPUs (AMD EPYC).", "r²SCAN single point, 2 runs (58 atoms): 7 s (18 k-points) and 29 s (80 k-points) on 16 vCPUs.", "r²SCAN single point with band energies, 2 runs (58 atoms, 18 k-points): 16 s (bands at 54 k-points) and 17 s (bands at 98 k-points) on 16 vCPUs (AMD EPYC).", "r²SCAN+SOC single point with band energies (58 atoms, 18 k-points, with a search for the band edges over many further k-points): 21 s on 16 vCPUs (AMD EPYC).", "Together these used 30 vCPU-minutes.", "Of these, the runs added for a study of the band edges with spin–orbit coupling (methods run: r²SCAN, r²SCAN+SOC) used 24 vCPU-minutes.", "A calculation may also rest on runs that weren't added for it."]}}